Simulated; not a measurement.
{"material": "amorphous SiO₂/largely crystalline HfO₂ with an oxide layer of 50% Dy and 50% Sn", "family": "dipole layers between amorphous silica and largely crystalline hafnia", "design": {"dopant": "Sn", "codopant": "Dy", "share": 50}, "added_cations_1e14_per_cm2": {"Dy": 3.63, "Sn": 3.63}, "method": "Learned potentials made this structure. NEP89 quenched the two films, and PET-MAD relaxed them, and then, with every mass set to 25 u, melted the middle of the stack at 5000 K, held it at 3200 K for 4.5 ps, cooled it to 1400 K in 9 ps and then to 100 K, and relaxed it. r²SCAN in our DFT code at 500 eV (PAW, Γ point, dipole correction) then relaxed it for up to 12 steps, towards 0.12 eV/Å. Atoms tagged 0 stayed where the potentials put them, and those tagged 2 moved as one body. The undoped stacks' and crystalline oxides' values were calculated beforehand in our DFT code, with the same PAW files. A threshold shift is the vacuum step of a blank, which is the same stack with a layer of HfO₂, less this stack's. The learned potential is poor for open 4f shells, so it melted Y in place of Dy, and only the DFT relaxation tells the two apart. There Dy is trivalent, with its 4f electrons held in the core, so their levels are left out of the gap.", "check_against_measurements": "This method missed its check: for six elements, differences between mean shifts were 0.32 V off, where 0.25 was allowed and predicting no change gives 0.44. That supports a large change's direction, and not its size. The other quantities are unchecked. Measured with Dy alone, in other stacks: about −0.25 V from a 1 nm cap, of which an unknown share reached the interface (Van Elshocht et al., Journal of Vacuum Science and Technology B 27, 209, 2009). No measured shift was compared for Sn.", "limits": "There is no silicon channel, gate metal or fixed charge, and the layer was put at the interface by hand. The potentials have no explicit long-range electrostatics. PET-MAD's energies favour large dipoles more than r²SCAN's do, so it probably exaggerates differences between layers. The slab's free faces can set its gap. The melt's height is fixed by an assumed volume for each oxide, which the added thickness mostly repeats.", "note": "This is one small glass. Its step scatters from glass to glass by 0.6 to 1.2 V, depending on the layer, so only the mean of many is a prediction. A state's shares are as our DFT code divides it among the atoms, and another division would give other shares.", "caution": "Some of these results are doubtful; see the notes after them.", "zero_of_the_shifts": "The blank only adds HfO₂ to HfO₂, which should shift nothing, yet its vacuum step lies 0.26 ± 0.05 V from that of the stack with no layer, for an unknown cause. So the zero of these shifts is unsure by about that much, and those from the blank were mostly more negative than the measured ones. This layer's mean shift is negative from the blank and positive from the stack with no layer, so the calculation doesn't show which way it moves a threshold.", "threshold_shift_of_all_cells_V": {"mean": -0.231, "standard_error": 0.069, "cells": 121, "mean_from_the_stack_with_no_layer": 0.03}, "r2SCAN": {"vacuum_step_hafnia_less_silica_eV": -0.362, "slab_gap_eV": 2.892, "highest_filled_state_shares": {"Si": 0.0, "O": 0.94, "Hf": 0.05, "Dy": 0.0, "Sn": 0.0}, "lowest_empty_state_shares": {"Si": 0.06, "O": 0.59, "Hf": 0.0, "Dy": 0.01, "Sn": 0.34}, "threshold_shift_V": -0.904, "largest_force_left_eV_per_angstrom": 0.064, "dopants": {"Dy": {"effective_coordination_number": 5.48, "oxygen_bond_angstrom": 2.271, "share_of_its_oxygens_on_Si": 0.55, "share_of_its_oxygens_on_Hf": 0.59}, "Sn": {"effective_coordination_number": 5.02, "oxygen_bond_angstrom": 2.019, "share_of_its_oxygens_on_Si": 0.35, "share_of_its_oxygens_on_Hf": 0.65}}, "Si_O_Si_bridges": 40, "oxygens_on_one_Si": 16, "O_O_bonds": 0}, "structure_from_the_learned_potentials": {"cell_angstrom": [10.5, 10.5, 29.0], "elements": "Si O Si O O O O O O Si O O Si O O O Si O O O Si O O O Si O O O O O Si O Si Si Si Si Si Si O O O O O Si Si O O O Si O O Si O Si Si O O Si O Si O O O O Si O O O O O Si O O O O Hf O O O O Hf O O Hf O Hf Hf O O O O O Hf O Hf O Hf O Hf Hf Hf O Hf O Hf O Hf O Hf O O Hf O O Hf O Hf O O O O O O Hf Hf Hf Hf O O O O Hf O O O O O O O O O Hf O O O O Dy Sn O Dy O Dy Sn O O O O O O Sn O O O O Dy Sn", "tags": "1101011001111011100000001111101011110001110010010010100110011011100100011222211212221212111121121112121222112221121122111211122112222222111122121111111111111111111111", "positions_angstrom": [[2.208, 5.308, 16.418], [10.013, 0.702, 14.386], [9.562, 9.841, 6.406], [9.444, 4.116, 18.124], [8.583, 8.67, 5.798], [3.318, 2.137, 11.395], [5.476, 0.931, 11.548], [3.155, 3.699, 7.961], [9.185, 4.072, 5.702], [4.625, 7.073, 10.327], [3.846, 0.572, 9.389], [0.968, 2.571, 12.436], [7.403, 7.346, 9.547], [2.905, 9.26, 7.694], [4.516, 8.479, 9.56], [5.256, 2.914, 9.673], [3.336, 9.558, 9.219], [1.441, 1.63, 7.397], [7.373, 2.01, 5.881], [2.531, 6.176, 7.411], [7.741, 3.559, 6.332], [5.068, 5.57, 7.691], [2.299, 7.861, 5.471], [6.284, 1.317, 8.152], [4.569, 1.608, 10.448], [1.435, 3.019, 9.752], [3.099, 9.867, 12.778], [6.075, 6.502, 10.025], [8.831, 9.488, 12.763], [8.574, 0.166, 7.423], [8.058, 8.179, 12.294], [7.752, 3.458, 7.988], [6.545, 8.967, 14.762], [6.747, 2.624, 9.019], [8.244, 2.844, 11.743], [9.763, 0.292, 12.84], [7.122, 0.737, 6.896], [2.515, 6.272, 5.794], [0.587, 4.054, 7.417], [8.949, 6.818, 12.208], [7.146, 3.016, 12.922], [3.51, 5.94, 9.738], [2.121, 0.061, 5.493], [1.067, 1.28, 5.828], [9.36, 5.766, 11.024], [4.037, 5.784, 5.317], [10.129, 0.573, 5.494], [2.167, 9.16, 10.311], [3.575, 5.255, 8.246], [0.416, 9.106, 6.918], [9.064, 4.258, 11.554], [7.108, 8.424, 6.497], [0.407, 5.936, 10.584], [5.492, 5.781, 6.131], [1.964, 9.177, 6.368], [7.546, 8.438, 10.752], [5.599, 7.92, 15.733], [1.657, 3.068, 8.133], [7.347, 8.009, 8.057], [1.959, 3.058, 11.318], [8.555, 6.216, 9.671], [6.373, 9.893, 6.338], [6.807, 6.542, 17.892], [2.563, 4.478, 11.876], [1.848, 9.369, 11.911], [0.985, 2.749, 5.119], [1.237, 5.369, 5.246], [7.689, 2.474, 10.286], [6.233, 7.219, 5.865], [6.572, 4.59, 5.804], [0.334, 4.105, 5.816], [0.592, 10.326, 12.038], [2.45, 4.048, 17.512], [2.384, 8.195, 22.061], [0.621, 3.262, 23.876], [4.133, 7.082, 22.347], [5.879, 5.675, 21.862], [2.578, 9.034, 18.613], [9.401, 7.14, 18.355], [7.637, 0.455, 23.812], [6.012, 0.322, 19.756], [4.129, 3.266, 23.874], [0.628, 0.453, 23.818], [4.127, 1.831, 22.349], [2.219, 1.426, 18.169], [0.633, 7.079, 22.354], [5.723, 5.597, 19.619], [7.625, 3.265, 23.872], [0.404, 9.592, 19.735], [9.113, 1.55, 12.105], [5.293, 9.82, 14.194], [7.51, 4.403, 19.757], [9.375, 4.414, 23.449], [0.781, 6.864, 20.104], [2.596, 5.549, 19.558], [2.371, 0.418, 21.864], [9.243, 0.24, 19.784], [4.318, 6.586, 17.987], [7.647, 2.978, 18.358], [2.375, 4.414, 23.449], [2.212, 0.23, 19.795], [5.877, 2.946, 22.054], [9.218, 0.435, 16.371], [4.126, 5.706, 23.815], [0.623, 1.828, 22.347], [4.139, 8.514, 23.876], [9.445, 5.506, 19.659], [0.386, 9.593, 16.851], [5.878, 4.416, 23.443], [7.633, 8.514, 23.874], [5.884, 8.198, 22.052], [2.102, 0.202, 16.378], [6.728, 5.148, 14.982], [9.376, 5.674, 21.868], [4.18, 8.607, 17.411], [5.106, 2.444, 15.161], [9.386, 9.667, 23.445], [9.386, 8.196, 22.06], [4.175, 4.288, 19.669], [7.64, 1.674, 20.2], [0.62, 1.618, 20.159], [0.638, 8.511, 23.881], [4.107, 0.99, 20.132], [5.58, 5.839, 16.435], [0.592, 2.839, 18.377], [7.628, 1.83, 22.343], [5.886, 9.664, 23.444], [5.738, 9.125, 18.612], [4.114, 6.798, 20.343], [5.88, 0.422, 21.862], [7.624, 5.707, 23.821], [7.633, 7.081, 22.348], [4.13, 0.455, 23.817], [2.374, 2.942, 22.064], [9.382, 0.421, 21.857], [2.369, 5.67, 21.866], [2.832, 8.79, 15.794], [7.647, 9.57, 20.274], [4.052, 0.164, 17.023], [7.619, 6.839, 20.269], [0.627, 5.703, 23.826], [2.384, 9.664, 23.449], [8.074, 2.306, 16.157], [9.375, 2.949, 22.055], [1.607, 7.856, 12.591], [0.854, 4.364, 19.731], [4.364, 1.134, 13.437], [7.616, 8.167, 18.731], [2.563, 1.401, 14.867], [4.317, 2.416, 17.384], [5.943, 4.106, 17.511], [3.777, 8.133, 14.009], [6.882, 3.219, 14.868], [6.929, 7.996, 13.465], [8.55, 9.79, 17.983], [4.016, 7.073, 11.833], [7.728, 9.766, 15.456], [6.134, 1.583, 18.216], [9.319, 1.601, 18.268], [2.082, 6.281, 11.479], [1.684, 6.428, 17.58], [1.162, 4.765, 15.335], [3.599, 5.768, 15.626], [0.456, 1.774, 16.473], [0.872, 2.75, 14.555], [0.681, 8.102, 18.35]]}, "structure_after_r2SCAN": {"cell_angstrom": [10.5, 10.5, 29.0], "elements": "Si O Si O O O O O O Si O O Si O O O Si O O O Si O O O Si O O O O O Si O Si Si Si Si Si Si O O O O O Si Si O O O Si O O Si O Si Si O O Si O Si O O O O Si O O O O O Si O O O O Hf O O O O Hf O O Hf O Hf Hf O O O O O Hf O Hf O Hf O Hf Hf Hf O Hf O Hf O Hf O Hf O O Hf O O Hf O Hf O O O O O O Hf Hf Hf Hf O O O O Hf O O O O O O O O O Hf O O O O Dy Sn O Dy O Dy Sn O O O O O O Sn O O O O Dy Sn", "tags": "1101011001111011100000001111101011110001110010010010100110011011100100011222211212221212111121121112121222112221121122111211122112222222111122121111111111111111111111", "positions_angstrom": [[2.627, 5.62, 16.082], [10.273, 0.934, 14.188], [9.562, 9.841, 6.406], [9.903, 4.378, 17.88], [8.583, 8.67, 5.798], [3.346, 2.14, 11.329], [5.58, 0.99, 11.346], [3.155, 3.699, 7.961], [9.185, 4.072, 5.702], [4.739, 7.079, 10.266], [3.848, 0.58, 9.308], [0.926, 2.747, 12.325], [7.543, 7.354, 9.532], [2.905, 9.26, 7.694], [4.636, 8.476, 9.468], [5.223, 2.974, 9.578], [3.421, 9.537, 9.185], [1.441, 1.63, 7.397], [7.373, 2.01, 5.881], [2.531, 6.176, 7.411], [7.741, 3.559, 6.332], [5.068, 5.57, 7.691], [2.299, 7.861, 5.471], [6.284, 1.317, 8.152], [4.566, 1.637, 10.337], [1.452, 3.048, 9.733], [3.463, 9.889, 12.655], [6.214, 6.532, 10.035], [9.314, 9.473, 12.618], [8.574, 0.166, 7.423], [8.401, 8.241, 12.198], [7.752, 3.458, 7.988], [6.934, 9.185, 14.617], [6.73, 2.643, 8.999], [8.388, 2.798, 11.645], [10.078, 0.402, 12.676], [7.122, 0.737, 6.896], [2.515, 6.272, 5.794], [0.587, 4.054, 7.417], [9.173, 6.812, 12.139], [7.366, 2.857, 12.904], [3.576, 5.972, 9.721], [2.121, 0.061, 5.493], [1.067, 1.28, 5.828], [9.521, 5.744, 10.956], [4.037, 5.784, 5.317], [10.129, 0.573, 5.494], [2.315, 9.09, 10.302], [3.575, 5.255, 8.246], [0.416, 9.106, 6.918], [9.134, 4.253, 11.46], [7.108, 8.424, 6.497], [0.597, 5.875, 10.595], [5.492, 5.781, 6.131], [1.964, 9.177, 6.368], [7.798, 8.471, 10.688], [6.012, 8.145, 15.597], [1.657, 3.068, 8.133], [7.347, 8.009, 8.057], [2.023, 3.109, 11.268], [8.717, 6.234, 9.609], [6.373, 9.893, 6.338], [7.202, 6.802, 17.668], [2.733, 4.483, 11.856], [2.132, 9.419, 11.904], [0.985, 2.749, 5.119], [1.237, 5.369, 5.246], [7.664, 2.517, 10.256], [6.233, 7.219, 5.865], [6.572, 4.59, 5.804], [0.334, 4.105, 5.816], [0.996, 10.523, 11.998], [2.88, 4.316, 17.111], [2.882, 8.442, 21.794], [1.119, 3.508, 23.61], [4.63, 7.328, 22.081], [6.376, 5.922, 21.595], [3.038, 9.244, 18.444], [9.857, 7.4, 18.087], [8.135, 0.702, 23.546], [6.495, 0.561, 19.505], [4.626, 3.512, 23.608], [1.125, 0.699, 23.552], [4.624, 2.077, 22.083], [2.649, 1.686, 17.911], [1.13, 7.325, 22.088], [6.218, 5.799, 19.378], [8.122, 3.511, 23.605], [0.869, 9.854, 19.456], [9.27, 1.465, 11.795], [5.674, 10.007, 14.047], [7.991, 4.642, 19.524], [9.873, 4.661, 23.183], [1.267, 7.122, 19.814], [3.106, 5.851, 19.233], [2.869, 0.665, 21.598], [9.713, 0.484, 19.543], [4.659, 6.753, 17.719], [8.126, 3.214, 18.133], [2.872, 4.66, 23.183], [2.678, 0.488, 19.544], [6.374, 3.193, 21.788], [9.624, 0.69, 16.152], [4.623, 5.952, 23.549], [1.12, 2.075, 22.081], [4.637, 8.76, 23.609], [9.938, 5.77, 19.396], [0.83, 9.849, 16.606], [6.376, 4.662, 23.177], [8.13, 8.761, 23.607], [6.381, 8.445, 21.786], [2.528, 0.458, 16.114], [7.016, 5.318, 14.703], [9.874, 5.921, 21.602], [4.606, 8.878, 17.21], [5.378, 2.64, 15.109], [9.884, 9.913, 23.178], [9.884, 8.443, 21.794], [4.621, 4.495, 19.328], [8.121, 1.913, 19.946], [1.105, 1.875, 19.911], [1.135, 8.758, 23.615], [4.586, 1.28, 19.808], [5.972, 6.075, 16.214], [1.051, 3.096, 18.132], [8.126, 2.077, 22.077], [6.383, 9.91, 23.178], [6.186, 9.365, 18.386], [4.638, 7.032, 20.067], [6.378, 0.668, 21.595], [8.121, 5.954, 23.555], [8.13, 7.328, 22.082], [4.627, 0.702, 23.551], [2.872, 3.189, 21.798], [9.879, 0.668, 21.591], [2.867, 5.917, 21.599], [3.26, 9.042, 15.608], [8.126, 9.8, 20.038], [4.462, 0.407, 16.82], [8.123, 7.072, 20.003], [1.124, 5.95, 23.56], [2.882, 9.91, 23.183], [8.49, 2.574, 15.971], [9.873, 3.195, 21.789], [1.805, 7.94, 12.615], [1.366, 4.636, 19.417], [4.723, 1.274, 13.324], [8.068, 8.413, 18.49], [2.861, 1.586, 14.533], [4.728, 2.683, 17.38], [6.417, 4.356, 17.287], [4.211, 8.213, 13.892], [7.147, 3.39, 14.784], [7.272, 8.157, 13.368], [8.988, 10.041, 17.753], [4.179, 7.086, 11.79], [8.117, 9.994, 15.276], [6.628, 1.811, 17.966], [9.796, 1.857, 18.04], [2.221, 6.311, 11.569], [2.086, 6.701, 17.259], [1.597, 5.138, 14.951], [4.006, 6.147, 15.287], [0.871, 2.026, 16.23], [1.245, 3.056, 14.39], [1.129, 8.363, 18.078]]}, "notes_on_the_results": {"known_limit": "Where our DFT code holds a lanthanide's 4f shell in the core, it uses pslibrary's PAW files with an added f projector. That projector was set by agreement with VASP, so a repeat in VASP isn't wholly independent. "}, "run_times": ["melt and quench of 2 cells with the learned potential PET-MAD, 64 runs (166 atoms): 2,540 to 7,335 s each on 4 vCPUs (AMD EPYC, Intel Xeon).", "r²SCAN relaxation in our DFT code, 127 runs (166 atoms): 110 to 2,167 s each on 16 vCPUs (AMD EPYC, Intel Xeon).", "HSE06 single point in our DFT code, 3 runs (166 atoms): 571 to 743 s each on 16 vCPUs (AMD EPYC)."]}